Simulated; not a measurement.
{"formula": "Ti2Se9", "space_group": "P-1", "property": "dielectric response", "method": {"name": "r²SCAN perturbation theory for the field, and r²SCAN+rVV10 finite displacements for the vibrations, at 0 K", "program": "dft", "known_error": "In our tests against measurements, in r²SCAN, electronic permittivities over 5, in transition metals' compounds, were typically 16% too high (12 crystals), and static ones under 20 in those compounds were 13% off (10, mostly measured at room temperature)."}, "notes": ["In our tests on crystals that have gaps under 1.5 eV and no Pb or Bi, the electronic permittivity was up to 40% off.", "The indices and the reflectance, at normal incidence, hold well below the gap and above the vibrations, and the polarisability is by Clausius and Mossotti's relation. A single permittivity is a mean over directions, and the single index and the reflectance follow from the mean electronic permittivity. The principal indices are listed lowest first, and the birefringence is their spread.", "Tensors have x along a and y in the plane of a and b, and a Born tensor is that of the atom at its site's listed position, with a row for each direction of the field. An element's sites are numbered in the structure's order.", "The listed frequencies are harmonic, at Γ and transverse, with each degenerate set given once. Stability away from Γ wasn't calculated."], "caution": "Some of these results are doubtful; see the notes after them.", "values": {"static_permittivity": 15.8, "electronic_permittivity": 8.82, "ionic_permittivity": 7.0, "refractive_index": 2.97, "principal_refractive_indices": [2.543, 2.911, 3.392], "birefringence": 0.849, "reflectance_below_the_gap": 0.246, "electronic_polarisability_Å3_per_formula_unit": 48.7, "static_permittivity_tensor": [[28.1, 3.51, 2.3], [3.51, 9.24, 2.69], [2.3, 2.69, 10.1]], "electronic_permittivity_tensor": [[10.6, 1.02, 0.94], [1.02, 7.6, 1.39], [0.94, 1.39, 8.22]], "born_charges_e": [{"site": "Ti1", "mean": 2.4, "tensor": [[1.71, 1.7, 0.81], [1.35, 3.18, 1.58], [0.58, 1.76, 2.3]]}, {"site": "Ti2", "mean": 2.4, "tensor": [[1.93, 0.39, 2.26], [0.37, 1.8, 1.43], [1.42, 1.45, 3.46]]}, {"site": "Se1", "mean": -0.82, "tensor": [[-2.29, -0.31, 1.56], [0.22, -0.24, -0.68], [0.75, -0.64, 0.06]]}, {"site": "Se2", "mean": -0.42, "tensor": [[-0.31, -0.29, -0.61], [-0.09, -0.43, -0.35], [-0.5, -0.19, -0.53]]}, {"site": "Se3", "mean": -0.6, "tensor": [[-0.37, -0.37, 0.05], [-0.2, -0.6, -0.4], [-0.23, -0.28, -0.82]]}, {"site": "Se4", "mean": -0.54, "tensor": [[-0.18, -0.97, -0.08], [-0.94, -0.69, -0.23], [0.08, -0.47, -0.75]]}, {"site": "Se5", "mean": 0.02, "tensor": [[2.86, -1.15, -2.16], [-0.62, -1.48, 0.09], [-1.43, 0.04, -1.31]]}, {"site": "Se6", "mean": -0.25, "tensor": [[0.24, 0.19, -1.48], [0.09, -0.55, -0.58], [-1.1, -0.45, -0.43]]}, {"site": "Se7", "mean": -0.6, "tensor": [[-0.54, 0.14, -0.24], [-0.11, -0.55, -0.35], [-0.18, -0.5, -0.7]]}, {"site": "Se8", "mean": -0.75, "tensor": [[-0.82, -0.33, -0.26], [-0.34, -0.64, -0.11], [-0.01, -0.27, -0.8]]}, {"site": "Se9", "mean": -0.83, "tensor": [[-2.22, 1.01, 0.14], [0.26, 0.19, -0.39], [0.64, -0.44, -0.46]]}], "infrared_active_frequencies_cm-1": [36, 43, 57, 73, 83, 88, 98, 100, 107, 115, 117, 131, 134, 135, 139, 144, 150, 160, 170, 188, 245, 250, 263, 269, 272, 287, 308, 315, 329, 336], "permittivity_that_each_adds": [0.29, 1.06, 0.02, 3.99, 0.04, 0.06, 0.02, 0.12, 0.01, 0.0, 0.04, 0.01, 0.02, 0.03, 0.07, 0.01, 0.01, 0.01, 0.01, 0.01, 0.75, 0.07, 0.11, 0.02, 0.03, 0.0, 0.01, 0.11, 0.02, 0.05], "other_optical_frequencies_cm-1": [28, 46, 51, 58, 67, 83, 88, 91, 94, 101, 102, 114, 117, 119, 127, 132, 137, 139, 147, 151, 157, 169, 185, 249, 258, 260, 262, 272, 282, 301, 309, 348, 355], "highest_polar_longitudinal_frequency_cm-1": 339}, "structure": {"cell": {"a": 8.189, "b": 8.294, "c": 8.43, "alpha": 97.52, "beta": 95.21, "gamma": 91.06}, "sites": [["Ti", "2i", 0.0893, 0.1491, 0.1152], ["Ti", "2i", 0.4052, 0.3899, 0.3499], ["Se", "2i", 0.052, 0.5897, 0.7731], ["Se", "2i", 0.0812, 0.8414, 0.1611], ["Se", "2i", 0.1125, 0.281, 0.4156], ["Se", "2i", 0.1638, 0.0224, 0.8252], ["Se", "2i", 0.2258, 0.4277, 0.0881], ["Se", "2i", 0.3116, 0.6641, 0.508], ["Se", "2i", 0.4079, 0.0942, 0.1949], ["Se", "2i", 0.468, 0.3154, 0.6459], ["Se", "2i", 0.4758, 0.6923, 0.9214]], "relaxed_in": "r²SCAN+rVV10", "starting_structure": "a guess, made by putting other elements into another crystal's structure, and relaxing or resizing it with learned potentials"}, "ground_state": {"method": "r²SCAN+rVV10", "program": "dft", "energy_above_hull_meV_per_atom": 26, "magnetic_order": "none"}, "notes_on_the_results": {"notes": ["The least direct gap is only 0.82 eV in r²SCAN+rVV10, whose gaps are usually too narrow, so the electronic permittivity and the figures that grow with it may be too large. In our tests r²SCAN's ε∞ was 7% above measurement in GaAs, but 29% in Cu₂O, whose band edge has d states.", "Of the 7.00 that the ions add to the mean permittivity, 3.99 comes from the vibration at 73 cm⁻¹ (kinetic energy 94% Se), 1.06 from that at 43 cm⁻¹ (90% Se and 10% Ti) and 0.75 from that at 245 cm⁻¹ (66% Ti and 34% Se). The lowest vibration that adds 0.1 or more is at 36 cm⁻¹ (92% Se), and adds 0.29. The polar vibrations' mean frequency, weighted by what each adds and taken over inverse squares, is 66 cm⁻¹.", "The lowest optical vibration's kinetic energy is 100% Se, and the highest one's 75% Ti and 25% Se.", "The structure's symmetry forbids piezoelectricity.", "The remaining notes are on the crystal's structure and ground state.", "At its size, the gap in r²SCAN+rVV10 is typically 20 to 40% too narrow, by our tests, and can be under half the real one."]}, "run_times": {"this_property": ["r²SCAN+rVV10 finite-difference Γ-point phonons with their ground state (22 atoms, 48 k-points): 26 min on 16 vCPUs (Intel Xeon).", "r²SCAN DFPT permittivity and Born charges with their ground state (22 atoms, 48 k-points, further k-points of its own for the field's response): 5.0 min on 16 vCPUs (Intel Xeon).", "Together these used 8.2 vCPU-hours."]}}